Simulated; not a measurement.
{"material": "amorphous Si₂N₂O", "defect": "Eu in place of Si", "method": "These results are calculated by density functional theory, in the hybrid HSE06 unless a key names another functional. The film is modelled by 6 periodic cells, with no surface, which were chosen from 32 for a low energy, a wide gap and few dangling bonds. First the learned potential PET-MAD-S 1.6 quenched 1 from the melt at about 60 K/ps, with springs to keep hot anions from pairing; learned NEP potentials quenched 5 from the melt at about 4 K/ps and a chosen density, with springs against gas molecules, and the learned PET-MAD-S 1.6 annealed those. r²SCAN then aged each by keeping whichever of over 100 local disturbances lowered it, and r²SCAN+rVV10 relaxed it to zero stress. Plain r²SCAN then relaxed its atoms once more. Each site is a random Si atom of a cell. The film only relaxes about the defect, and isn't melted or annealed with it, so an impurity that was there during growth may be bonded otherwise. Our plane-wave PAW DFT code relaxed each charge at fixed volume and spin, first in r²SCAN (500 eV) from distorted starts and from the neighbouring charges' structures, and then in HSE06 (450 eV) from the best of those, at the k-point (¼, ¼, ¼), with Γ too for the band edges. Spin–orbit coupling and zero-point motion are left out. Charged cells have Kumagai and Oba's correction, and vertical levels that of Gake et al., both in our own code, with the film's dielectric constants from perturbation theory in r²SCAN, at Γ in one to three of its cells.", "known_error": "In our tests, mostly on vacancies, H and main-group guests in oxides and nitrides, a site's thermodynamic level in HSE06 moved by 0.05 eV in VASP at the same structures (root mean square), by 0.2 in a cell four times as large, and by 0.2 with 60% more starts, which moved a mean of six sites by 0.1. Most hardly moved, and a few by 1 eV or more. Those starts moved HSE06's vertical levels by 0.4 eV, and formation energies in both HSE06 and r²SCAN by 0.2, apart from two sites in Si₃N₄. Where we compared them, HSE06's gaps of such cells lay from about 1.5 eV under measured ones (SiO₂ and AlN) to about 1 over (Nb₂O₅), so whether a level near an edge is in a real film's gap isn't settled.", "check_against_measurements": "We found no measured level of an identified defect in an amorphous nitride. In HSE06, eleven vertical levels in amorphous oxides were 0.9 eV from measured absorption, photoemission and detrapping energies (root mean square), which misses our bar of 0.6, though an absorption also has the attraction that these leave out. The error in a change was 1.2 eV, against 2.1 for predicting none. HSE06's thermodynamic levels in two silicate glasses failed against redox potentials in melts: under 80% of pairs were in order, and changes were worse than predicting none. A melt compensates each charge and these cells don't, and the errors follow the defect's charge, by about 1 eV for each unit.", "warnings": ["Where a relaxed state has an unpaired hole on the film's anions, its spin was only tried parallel to the 4f shell's."], "definitions": "A level is the Fermi level at which two relaxed charges are equal in energy, whatever barrier lies between them. A vertical level keeps the atoms of its first charge, and has no attraction between electron and hole. Each method's edges are its own highest filled and lowest empty levels of the same cell with nothing added. They can be tail states, and they and the film's own traps can lie on the miscoordinated atoms that a fast quench leaves. U is the level at which a charge gains an electron less that at which it loses one. It is given only at sites where every carrier is on or beside the defect, and the spin on the Eu changes in both steps with no bond between anions made or broken, so its mean needn't be the difference of the mean levels. A carrier counts as spread if under about half of it lies in a sphere of 15 atoms' volume. So small a cell can't hold a shallow, hydrogen-like state. A state with no unpaired electron is spin-restricted. Each method has its own state of each charge, which is the lowest that it found, except that one with a spread carrier has to be 0.7 eV lower to count, and one with a carrier trapped elsewhere 0.5 eV. Charges that weren't tried can be lower, as the film itself can trap further carriers. A bond is any contact within 0.45 Å of the covalent radii's sum that no third atom bridges at over 80°. Formation energies have the Fermi level at the method's own valence edge, and exchange atoms with distorted bcc Eu and Si. They leave out what the glass itself gained, where undoing the defect shows a gain. If the Eu held all the change, its formal valence would be the charge plus 4.", "charges_tried": ["0", "−1", "−2"], "sites": 6, "levels": [{"charges": "0/−1", "above_valence_edge_in_hse06_ev": {"mean": 1.38, "standard_deviation": 0.33, "sites": 6}, "below_conduction_edge_in_hse06_ev": {"mean": 3.3, "standard_deviation": 0.4, "sites": 6}, "above_valence_edge_by_site_in_hse06_ev": [1.43, 1.81, 1.06, 1.09, 1.16, 1.74], "above_valence_edge_where_all_carriers_are_on_or_beside_the_defect_in_hse06_ev": {"mean": 1.43, "sites": 1}, "above_valence_edge_in_r2scan_ev": {"mean": 0.74, "standard_deviation": 0.34, "sites": 6}, "notes_on_hse06": ["At 5 of the 6 sites a carrier lies mainly on the film's atoms beyond the defect's first neighbours at charge 0, in a trap that the film has anyway or that the defect made.", "At 1 of the 6 sites the spin changes on the atoms beside the Eu, and hardly on the Eu itself."]}, {"charges": "−1/−2", "above_valence_edge_in_hse06_ev": {"mean": 3.48, "standard_deviation": 0.49, "sites": 6}, "below_conduction_edge_in_hse06_ev": {"mean": 1.21, "standard_deviation": 0.55, "sites": 6}, "above_valence_edge_by_site_in_hse06_ev": [3.58, 3.09, 3.3, 3.15, 3.32, 4.42], "above_valence_edge_in_r2scan_ev": {"mean": 2.83, "standard_deviation": 0.35, "sites": 6}}], "vertical_levels": [{"from_charge": "0", "to_charge": "−1", "above_valence_edge_in_hse06_ev": {"mean": 2.49, "sites": 1}, "below_conduction_edge_in_hse06_ev": {"mean": 2.65, "sites": 1}, "above_valence_edge_by_site_in_hse06_ev": [2.49, null, null, null, null, null], "notes_on_hse06": ["At 5 of the 6 sites there is no value, as a carrier lay away from the defect, the orbital nearest the gap wasn't the defect's, the changed state wasn't found on it, or a calculation failed. The mean leaves such sites out."]}, {"from_charge": "−1", "to_charge": "0", "above_valence_edge_in_hse06_ev": {"mean": 0.57, "sites": 1}, "below_conduction_edge_in_hse06_ev": {"mean": 4.56, "sites": 1}, "above_valence_edge_by_site_in_hse06_ev": [0.57, null, null, null, null, null], "notes_on_hse06": ["At 5 of the 6 sites there is no value, as a carrier lay away from the defect, the orbital nearest the gap wasn't the defect's, the changed state wasn't found on it, or a calculation failed. The mean leaves such sites out."]}, {"from_charge": "−1", "to_charge": "−2", "above_valence_edge_in_hse06_ev": {"mean": 4.33, "standard_deviation": 0.45, "sites": 6}, "below_conduction_edge_in_hse06_ev": {"mean": 0.36, "standard_deviation": 0.52, "sites": 6}, "above_valence_edge_by_site_in_hse06_ev": [4.41, 3.88, 4.15, 4.05, 4.28, 5.18], "notes_on_hse06": ["At 1 of the 6 sites it lies within the conduction band."]}, {"from_charge": "−2", "to_charge": "−1", "above_valence_edge_in_hse06_ev": {"mean": 2.65, "standard_deviation": 0.49, "sites": 6}, "below_conduction_edge_in_hse06_ev": {"mean": 2.03, "standard_deviation": 0.55, "sites": 6}, "above_valence_edge_by_site_in_hse06_ev": [2.78, 2.4, 2.41, 2.29, 2.44, 3.6]}], "states_in_hse06": [{"charge": "0", "sites_by_where_its_carriers_lie": {"some trapped elsewhere in the film": 5, "on or beside the defect": 1}, "sites_where_it_is_the_lowest_of_the_charges_tried_somewhere_in_the_gap": 6, "sites_by_unpaired_electrons": {"7": 6}, "sites_by_element_with_most_spin": {"Eu": 6}, "the_guests_spin_and_bonds_are_of": "the 1 of these sites with no carrier elsewhere", "spin_on_the_added_Eu_where_the_state_has_unpaired_electrons": {"mean": 6.05, "sites": 1}, "bonds_of_the_added_Eu": {"N": {"mean_number": 5.0, "mean_length_angstrom": 2.49}, "O": {"mean_number": 3.0, "mean_length_angstrom": 2.52}}, "formation_energy_in_r2scan_ev": {"mean": 2.55, "standard_deviation": 0.74, "sites": 6}}, {"charge": "−1", "sites_by_where_its_carriers_lie": {"on or beside the defect": 6}, "sites_where_it_is_the_lowest_of_the_charges_tried_somewhere_in_the_gap": 6, "sites_by_unpaired_electrons": {"6": 6}, "sites_by_element_with_most_spin": {"Eu": 6}, "spin_on_the_added_Eu_where_the_state_has_unpaired_electrons": {"mean": 6.17, "standard_deviation": 0.26, "sites": 6}, "bonds_of_the_added_Eu": {"N": {"mean_number": 4.3, "mean_length_angstrom": 2.38}, "O": {"mean_number": 2.3, "mean_length_angstrom": 2.68}}, "formation_energy_in_r2scan_ev": {"mean": 3.29, "standard_deviation": 0.52, "sites": 6}}, {"charge": "−2", "sites_by_where_its_carriers_lie": {"on or beside the defect": 6}, "sites_where_it_is_the_lowest_of_the_charges_tried_somewhere_in_the_gap": 6, "sites_by_unpaired_electrons": {"7": 6}, "sites_by_element_with_most_spin": {"Eu": 6}, "spin_on_the_added_Eu_where_the_state_has_unpaired_electrons": {"mean": 6.9, "standard_deviation": 0.03, "sites": 6}, "bonds_of_the_added_Eu": {"N": {"mean_number": 4.3, "mean_length_angstrom": 2.48}, "O": {"mean_number": 2.3, "mean_length_angstrom": 2.7}}, "formation_energy_in_r2scan_ev": {"mean": 6.12, "standard_deviation": 0.66, "sites": 6}}], "film": {"cells": 6, "atoms_in_a_cell": {"N": 44, "O": 22, "Si": 44}, "atoms_of_all_its_cells_by_number_of_bonds_in_r2scan": {"N": {"2": 3, "3": 257, "4": 4}, "O": {"2": 128, "3": 4}, "Si": {"4": 259, "5": 5}}, "density_in_r2scan_rvv10_g_per_cm3": 2.84, "static_dielectric_constant_in_r2scan": 6.31, "electronic_dielectric_constant_in_r2scan": 3.33, "gap_in_hse06_ev": 4.68, "gap_in_r2scan_ev": 3.73, "cells_found_to_trap_one_hole_stably_with_nothing_added_in_hse06": "6 of 6", "level_of_that_hole_above_valence_edge_in_hse06_ev": {"mean": 0.44, "standard_deviation": 0.3, "sites": 6}, "cells_found_to_trap_one_electron_stably_with_nothing_added_in_hse06": "6 of 6", "level_of_that_electron_above_valence_edge_in_hse06_ev": {"mean": 3.75, "standard_deviation": 0.5, "sites": 6}}, "run_times": ["a batch of r²SCAN relaxations in our DFT code, 70 runs (110 atoms): 11 to 733 s each on 16 vCPUs (AMD EPYC, Intel Xeon).", "a batch of r²SCAN single points in our DFT code, 6 runs (110 atoms): 8 to 13 s each on 16 vCPUs (AMD EPYC).", "a batch of HSE06 relaxations in our DFT code, 30 runs (110 atoms): 58 to 2,905 s each on 16 vCPUs (AMD EPYC, Intel Xeon).", "a batch of HSE06 single points in our DFT code, 12 runs (110 atoms): 23 to 2,236 s each on 16 vCPUs (AMD EPYC)."]}